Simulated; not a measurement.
{"formula": "FeCoB", "space_group": "Pnma", "property": "orbital make-up of the electronic states", "method": {"name": "r²SCAN, with Löwdin's projections of the states", "program": "our DFT code", "known_error": "In our tests on 61 crystals, our DFT code and VASP agreed within 0.05 eV on a centre and 1 point on a share nine times in ten, but another choice of orbitals often changes a share by 10 to 60% of itself, and typically moves a centre by 0.1 eV, or by 0.3 for an early metal's d and 0.7 for a metal's p."}, "notes": ["Our DFT code projects the states on free atoms' orbitals, made orthogonal by Löwdin's method, and our own script averages over energy, so counts and shares are approximate.", "A shell's centre is the mean energy of the middle 80% of its filled states, over all its element's atoms, and its marks are the means around their 10% and 90% points. Its count includes its share of the bonds, so a formally empty shell has one too.", "Energies are from the Fermi level, and states are counted down to −12 eV, or −17 for B 2p. A shell may have gaps between its marks, so its centre is a mean and needn't be a level. Weight in a distant band can pull a mark far out, and the centre too.", "Densities of states are of both spins, and are converged to about 5%, except beside narrow peaks and in dips. Those at the Fermi level are averaged over about 0.1 eV, so beside a steep edge they take in its tail.", "The rest of the states lies in shells that aren't named, such as most elements' outer s, or in no orbital, as between the atoms. Most metals' empty p shells aren't projected on, so their neighbours' counts and shares take in part of that weight.", "The remaining notes are on the crystal's structure and ground state.", "r²SCAN puts the magnetic metals Cr, Fe and Co too low in energy beside many of their compounds, so one that has been made can seem unstable, most of all where that element is among its competing phases.", "r²SCAN can give a metal moments that are too large, or that the real one lacks, and can choose the wrong order."], "caution": "The crystal's structure or ground state is in some doubt; see the notes after the results.", "structure": {"cell": {"a": 5.367, "b": 3.189, "c": 6.348}, "sites": [["Fe", "4c", 0.0248, 0.25, 0.1771], ["Co", "4c", 0.1551, 0.25, 0.5614], ["B", "4c", 0.2748, 0.25, 0.8709]], "relaxed_in": "r²SCAN", "starting_structure": "a calculated one from the Open Quantum Materials Database"}, "values": {"filled_shells": {"Fe 3d": {"electrons_per_atom": 6.6, "centre_eV": -3.31, "lower_mark_eV": -5.7, "upper_mark_eV": -1.2}, "Co 3d": {"electrons_per_atom": 7.8, "centre_eV": -2.6, "lower_mark_eV": -5.3, "upper_mark_eV": -0.7}, "B 2p": {"electrons_per_atom": 2.8, "centre_eV": -4.56, "lower_mark_eV": -7.1, "upper_mark_eV": -1.6}}, "states_at_the_fermi_level_per_eV_per_atom": 0.42, "mean_states_per_eV_per_atom_in_ranges_from_the_fermi_level": {"−1.5 to 0 eV": 0.68, "−0.3 to 0 eV": 0.48, "0 to 0.3 eV": 0.56, "0 to 1.5 eV": 0.71}, "shares_at_the_fermi_level_percent": {"Co 3d": 44, "Fe 3d": 38, "B 2p": 11, "the rest": 7}, "states_at_the_fermi_level_per_eV_per_atom_of_its_element": {"Fe 3d": 0.48, "Co 3d": 0.56, "B 2p": 0.14}}, "ground_state": {"method": "r²SCAN", "program": "our DFT code", "energy_above_hull_meV_per_atom": 61, "magnetic_order": "ferromagnetic"}, "notes_on_the_results": {"notes": ["Within 1.5 eV of the Fermi level the density of states, per eV and atom and averaged over about 0.1 eV, is highest (1.18) at +1.20 eV. Within 1.5 eV of the Fermi level it is lowest (0.33) at +0.55 eV.", "The remaining notes are on the crystal's structure and ground state.", "Another structure of this formula, one from the Materials Project in space group Fmmm, lies 15 meV per atom below the crystal."]}, "run_times": {"this_property": ["Our DFT code, r²SCAN single point with density of states (12 atoms, 462 k-points, 2,772-point k-mesh for the density of states, spin-polarised): 53 s on 16 vCPUs (AMD EPYC)."]}}